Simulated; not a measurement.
{"formula": "CsNdS2", "space_group": "R-3m", "property": "phonon spectrum", "method": {"name": "harmonic phonons by finite displacements in r²SCAN+rVV10", "program": "Our DFT code for the forces and phonopy 4.13 for the interpolation, with our own scripts for the force constants and sums", "known_error": "In our tests of r²SCAN on insulators without moments, the highest optical frequency at Γ, without any longitudinal shift, was typically 1.3% from the measured one (91 crystals) and the entropy at 298 K 1.2% (62), with nine in ten within about 6 and 4%, but one soft polar mode was 30% too low."}, "notes": ["The force constants are from frozen waves at 8 distinct wavevectors, on a superlattice that is at least 16 Å across.", "The LO–TO splitting is from Born charges and ε∞ found by perturbation theory in our DFT code with r²SCAN.", "The optical frequencies at Γ are without the shift of the longitudinal modes.", "The sums over the modes are given whether or not the crystal survives to each temperature, and leave out anharmonicity and thermal expansion.", "The sums also lack the part of the 4f electrons that are held in the core.", "An instability between the calculated wavevectors could be missed, as could a weak one to a uniform strain.", "The Debye temperature is that of a Debye spectrum with the same mean frequency, and can lie far from the usual one, which rests on the sound waves.", "The dispersion's lines are in the reciprocal axes of the conventional cell, and run from Γ up to the wave that doubles the primitive cell. A point with * is interpolated, which is least sure for the lowest branches, and can make a real mode imaginary. At ζ = 0 the longitudinal modes have their shift for that direction.", "Wavevectors q are in the reciprocal axes of the conventional cell.", "Our tests of these vibrations against measurement had no crystal with a partly filled 4f shell in the core.", "The remaining notes are on the crystal's structure and ground state.", "Nd is calculated as trivalent, with its 4f electrons held in the core, so their moment and levels are left out. Its PAW file is pslibrary's, regenerated with an added f projector that was set by agreement with VASP.", "The gap in r²SCAN+rVV10 is usually too narrow, but the 4f levels that are left out, above all Pr's and Tb's, can really lie inside a wide gap, and make the real one narrower still."], "values": {"has_imaginary_modes": false, "highest_frequency_cm-1": 282, "optical_frequencies_at_gamma_cm-1": [59, 59, 105, 165, 165, 206, 206, 225, 264], "highest_longitudinal_frequency_at_gamma_cm-1": 282, "frequencies_at_zone_boundary_cm-1": {"q = (0, 0, 3/2)": [39, 39, 46, 46, 75, 88, 166, 166, 205, 205, 267, 280], "q = (0, 1/2, 1)": [49, 57, 68, 82, 86, 144, 183, 200, 201, 210, 220, 265], "q = (1/2, 0, 1/2)": [51, 69, 70, 82, 82, 141, 184, 199, 205, 211, 223, 262]}, "dispersion_cm-1": {"(ζ, 0, 0)": {"ζ = 0": [0, 0, 0, 59, 59, 105, 165, 206, 206, 225, 264, 280], "ζ = 3/8*": [50, 64, 68, 77, 87, 131, 181, 198, 201, 218, 227, 267], "ζ = 3/4": [41, 41, 66, 69, 90, 109, 176, 195, 202, 221, 241, 267], "ζ = 9/8*": [38, 45, 51, 60, 68, 95, 169, 201, 203, 203, 261, 273], "ζ = 3/2": [49, 57, 68, 82, 86, 144, 183, 200, 201, 210, 220, 265]}, "(ζ, ζ, 0)": {"ζ = 0": [0, 0, 0, 59, 59, 105, 165, 206, 206, 225, 264, 280], "ζ = 1/6*": [43, 58, 63, 77, 95, 110, 184, 194, 203, 222, 235, 269], "ζ = 1/4": [54, 65, 67, 82, 103, 133, 191, 196, 208, 217, 220, 259], "ζ = 1/3*": [61, 62, 69, 80, 127, 128, 193, 198, 201, 219, 221, 256], "ζ = 1/2": [49, 57, 68, 82, 86, 144, 183, 200, 201, 210, 220, 265]}, "(0, 0, ζ)": {"ζ = 0": [0, 0, 0, 59, 59, 120, 165, 165, 206, 206, 264, 282], "ζ = 3/8*": [12, 12, 22, 58, 58, 118, 165, 165, 206, 206, 264, 282], "ζ = 3/4*": [23, 23, 43, 55, 55, 110, 165, 165, 206, 206, 265, 281], "ζ = 9/8*": [33, 33, 50, 50, 62, 98, 166, 166, 206, 206, 266, 281], "ζ = 3/2": [39, 39, 46, 46, 75, 88, 166, 166, 205, 205, 267, 280]}}, "density_of_states": {"bin_width_cm-1": 20, "percent_of_modes": [0, 2, 13, 15, 11, 3, 4, 1, 3, 13, 16, 8, 3, 7, 0]}, "mean_frequency_cm-1": 146, "mean_frequency_by_element_cm-1": {"Cs": 63, "Nd": 110, "S": 206}, "debye_temperature_of_the_mean_frequency_K": 280, "widest_gap_cm-1": 21, "branch_groups": [{"branches": 6, "range_cm-1": [0, 144], "kinetic_energy_percent": {"Cs": 50, "Nd": 42}}, {"branches": 6, "range_cm-1": [165, 282], "kinetic_energy_percent": {"S": 92}}], "zero_point_energy_meV_per_atom": 27.2, "vibrational_free_energy_meV_per_atom": {"50 K": 26, "100 K": 21, "200 K": -3, "298 K": -38, "600 K": -187, "1000 K": -445}, "vibrational_entropy_J_per_K_mol_atoms": {"50 K": 6.0, "100 K": 15.2, "200 K": 29.2, "298 K": 38.4, "600 K": 55.4, "1000 K": 68.0}, "isochoric_heat_capacity_J_per_K_mol_atoms": {"50 K": 9.5, "100 K": 17.1, "200 K": 22.3, "298 K": 23.7, "600 K": 24.6, "1000 K": 24.8}, "isochoric_specific_heat_at_298_K_J_per_g_K": 0.278, "mean_on_site_force_constant_N_per_m": {"Cs": 34, "Nd": 125, "S": 84}, "rms_displacement_along_one_axis_at_298_K_Å": {"Cs": 0.131, "Nd": 0.09, "S": 0.098}, "rms_displacement_along_one_axis_at_0_K_Å": {"Cs": 0.047, "Nd": 0.036, "S": 0.053}, "rms_displacement_by_axis_at_298_K_Å": {"Cs": {"c": 0.114, "perpendicular to c": 0.138}, "Nd": {"c": 0.098, "perpendicular to c": 0.085}, "S": {"c": 0.098, "perpendicular to c": 0.097}}}, "structure": {"cell": {"a": 4.206, "c": 24.178}, "sites": [["Cs", "3a", 0, 0, 0], ["Nd", "3b", 0, 0, 0.5], ["S", "6c", 0, 0, 0.2296]], "relaxed_in": "r²SCAN+rVV10", "starting_structure": "a calculated one from the Materials Project"}, "ground_state": {"method": "r²SCAN+rVV10", "program": "our DFT code", "energy_above_hull_meV_per_atom": 0, "magnetic_order_without_4f_moments": "none"}, "notes_on_the_results": {"notes": ["The zone's boundary is listed only where a wave doubles the cell. The softest mode there has 77% of its kinetic energy on Nd and 23% on S, and moves the atoms mostly perpendicular to c. Nd moves furthest."]}, "run_times": {"this_property": ["Our DFT code, r²SCAN+rVV10 single point, 7 runs (4 atoms, 256 k-points): 7 to 28 s each on 4 vCPUs (AMD EPYC), summing to 2.6 min.", "Our DFT code, r²SCAN+rVV10 single point, 27 runs: from 9 s to 39 s (both of those: 8 atoms, 128 k-points) on 16 vCPUs (AMD EPYC), summing to 9.1 min.", "Our DFT code, r²SCAN DFPT permittivity and Born charges with their ground state (4 atoms, 196 k-points, 256-point k-mesh for the field's response in a reduced basis, 672-point k-mesh for the sum of the electric susceptibility): 2.0 min on 4 vCPUs (AMD EPYC).", "phonopy, phonon spectrum and thermal properties from given force constants (4 atoms): 2 s on 4 vCPUs (AMD EPYC).", "phonopy, phonon density of states from given force constants (4 atoms): 2 s on 4 vCPUs (AMD EPYC).", "phonopy, phonon dispersion from given force constants (4 atoms): 1 s on 4 vCPUs (AMD EPYC).", "Together these used 2.7 vCPU-hours."]}}